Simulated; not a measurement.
{"formula": "SrHf4S8", "space_group": "R-3m", "property": "electric field gradients and quadrupole couplings", "method": {"name": "r²SCAN", "program": "dft", "known_error": "In our tests on 74 crystals, 83 quadrupole couplings of various elements lay typically 10% from the measured ones, and within 25% four times in five, though small ones can be far off."}, "notes": ["The gradients are for atoms at rest. Vzz is the tensor's principal value of largest size. A coupling is the size of eQVzz/h, for the isotope's tabulated quadrupole moment Q (Stone, IAEA, INDC(NDS)-0833, 2021). A site's number counts its element's sites in the structure's order.", "Spin–orbit coupling is left out, which can move the gradients at and beside Hf. In our tests it moved some heavy elements' by next to nothing, and Bi's in Bi₂Se₃ by over half."], "caution": "Some of these results are doubtful; see the notes after them.", "structure": {"cell": {"a": 7.23, "c": 21.398}, "sites": [["Sr", "3a", 0, 0, 0], ["Hf", "3b", 0, 0, 0.5], ["Hf", "9d", 0.5, 0, 0.5], ["S", "6c", 0, 0, 0.2347], ["S", "18h", 0.1652, 0.8348, 0.5697]], "relaxed_in": "r²SCAN", "starting_structure": "a guess, made by putting other elements into another crystal's structure, and relaxing or resizing it with learned potentials"}, "values": {"sites": {"Sr": {"Vzz_1e21_V_per_m2": -3.92, "asymmetry": 0.0, "isotope": "87Sr", "quadrupole_coupling_size_MHz": 28.9, "highest_NQR_line_MHz": 4.82}, "Hf1": {"Vzz_1e21_V_per_m2": -5.96, "asymmetry": 0.0, "isotope": "177Hf", "quadrupole_coupling_size_MHz": 486, "highest_NQR_line_MHz": 104}, "Hf2": {"Vzz_1e21_V_per_m2": -6.18, "asymmetry": 0.33, "isotope": "177Hf", "quadrupole_coupling_size_MHz": 503, "highest_NQR_line_MHz": 107}, "S1": {"Vzz_1e21_V_per_m2": -0.42, "asymmetry": 0.0, "Vzz_axis": "along c", "isotope": "33S", "quadrupole_coupling_size_MHz": 0.709, "highest_NQR_line_MHz": 0.354}, "S2": {"Vzz_1e21_V_per_m2": -0.56, "asymmetry": 0.61, "Vzz_axis": "at 78° to its shortest bond (to Hf)", "isotope": "33S", "quadrupole_coupling_size_MHz": 0.938, "highest_NQR_line_MHz": 0.497}}}, "ground_state": {"method": "r²SCAN", "program": "dft", "energy_above_hull_meV_per_atom": 0, "magnetic_order": "none"}, "notes_on_the_results": {"notes": ["At S1, a coarser mesh of k-points changes the gradient by 7%.", "By Löwdin's projections, S1's p orbital along the axis of Vzz holds 1.58 electrons, and the two across it 1.53 each on average; S2's p orbital along the axis of Vzz holds 1.58 electrons, and the two across it 1.55 each on average. These counts move charge from anions to cations, so they compare only between sites with like neighbours, and to about 0.03 electron. In our tests an imbalance of under 0.2 electron followed the gradient poorly.", "At Sr, Hf1 and Hf2, a coarser mesh of k-points may change the gradient by up to a quarter, or by 0.04 × 10²¹ V/m² where it is small."]}, "run_times": {"this_property": ["r²SCAN single point with electric field gradients (13 atoms, 675 k-points): 20 s on 16 vCPUs (AMD EPYC).", "r²SCAN single point with electric field gradients (13 atoms, 320 k-points): 22 s on 4 vCPUs (AMD EPYC).", "r²SCAN single point (13 atoms, 320 k-points): 29 s on 4 vCPUs (AMD EPYC).", "Together these used 8.7 vCPU-minutes."]}}